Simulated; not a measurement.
{"formula": "AgBi5S8", "space_group": "F-43m", "property": "phonon spectrum", "method": {"name": "harmonic phonons by finite displacements in r²SCAN+rVV10", "program": "Our DFT code for the forces and phonopy 4.13 for the interpolation, with our own scripts for the force constants and sums", "known_error": "In our tests of r²SCAN, 11 of 136 crystals with a measured structure had an imaginary mode, and in 7 crystals whose lowest mode was at 20i to 73i cm⁻¹, VASP's lay within 9 cm⁻¹ of it."}, "notes": ["The force constants are from frozen waves at 3 distinct wavevectors, on a superlattice that is at least 16 Å across.", "The LO–TO splitting is from Born charges and ε∞ found by perturbation theory in our DFT code with r²SCAN.", "The zone's boundary is listed only where a wave doubles the cell.", "The dispersion's lines are in the reciprocal axes of the conventional cell, and run from Γ up to the wave that doubles the primitive cell. A point with * is interpolated, which is least sure for the lowest branches, and can make a real mode imaginary. At ζ = 0 the longitudinal modes have their shift for that direction.", "A negative frequency is an imaginary one.", "The vibrations are calculated without spin–orbit coupling, which can shift them with such heavy atoms.", "The remaining notes are on the crystal's structure and ground state.", "r²SCAN+rVV10 puts Cu's and Ag's filled d levels too high, so such a compound's gap is typically 0.6 to 1.1 eV too narrow, and can close.", "With spin–orbit coupling a gap in r²SCAN+rVV10 is usually too narrow, so it needn't be nearer the real one than the gap without."], "caution": "Some of these results are doubtful; see the notes after them.", "structure": {"cell": {"a": 11.561}, "sites": [["Ag", "4a", 0, 0, 0], ["Bi", "4c", 0.25, 0.25, 0.25], ["Bi", "16e", 0.6295, 0.6295, 0.6295], ["S", "16e", 0.3829, 0.3829, 0.3829], ["S", "16e", 0.87, 0.87, 0.87]], "relaxed_in": "r²SCAN+rVV10", "starting_structure": "a calculated one from the Alexandria database"}, "values": {"has_imaginary_modes": true, "most_imaginary_frequency_cm-1": -10, "most_imaginary_at": "X", "highest_frequency_cm-1": 314, "optical_frequencies_at_gamma_cm-1": [32, 32, 32, 47, 47, 47, 56, 56, 64, 64, 64, 108, 108, 108, 117, 117, 117, 118, 118, 118, 126, 132, 132, 195, 195, 195, 208, 208, 219, 219, 219, 225, 225, 225, 259, 259, 259, 261, 314], "frequencies_at_zone_boundary_cm-1": {"X": [-10, -10, 32, 32, 44, 50, 52, 54, 54, 54, 72, 79, 79, 82, 86, 86, 96, 96, 103, 106, 126, 131, 146, 156, 156, 171, 181, 182, 182, 199, 201, 205, 214, 214, 240, 240, 246, 246, 253, 268, 278, 306], "L": [18, 18, 31, 35, 35, 50, 50, 50, 51, 51, 63, 75, 81, 81, 88, 98, 100, 100, 117, 117, 118, 129, 129, 145, 145, 161, 161, 170, 199, 200, 200, 209, 222, 222, 236, 236, 251, 253, 253, 271, 282, 308]}, "dispersion_cm-1": {"(ζ, 0, 0)": {"ζ = 0": [0, 0, 0, 32, 32, 32, 47, 47, 48, 56, 56, 64, 64, 65, 108, 108, 115, 117, 117, 118, 118, 118, 126, 132, 132, 141, 195, 195, 195, 208, 208, 219, 219, 224, 225, 225, 258, 259, 259, 261, 278, 314], "ζ = 1/2*": [14, 14, 32, 32, 37, 46, 52, 52, 52, 53, 54, 68, 68, 73, 97, 97, 107, 108, 108, 116, 121, 131, 133, 136, 136, 162, 187, 187, 191, 199, 203, 217, 219, 219, 230, 230, 253, 255, 255, 268, 278, 312], "ζ = 1": [-10, -10, 32, 32, 44, 50, 52, 54, 54, 54, 72, 79, 79, 82, 86, 86, 96, 96, 103, 106, 126, 131, 146, 156, 156, 171, 181, 182, 182, 199, 201, 205, 214, 214, 240, 240, 246, 246, 253, 268, 278, 306]}, "(ζ, ζ, 0)": {"ζ = 0": [0, 0, 0, 32, 32, 32, 47, 47, 48, 56, 56, 64, 64, 65, 108, 108, 115, 117, 117, 118, 118, 118, 126, 132, 132, 141, 195, 195, 195, 208, 208, 219, 219, 224, 225, 225, 258, 259, 259, 261, 278, 314], "ζ = 1/2*": [17, 28, 31, 35, 36, 47, 50, 51, 52, 54, 65, 69, 74, 80, 95, 98, 102, 103, 112, 114, 121, 130, 138, 139, 144, 162, 165, 183, 191, 199, 202, 208, 220, 224, 230, 236, 249, 251, 255, 270, 279, 309], "ζ = 1": [-10, -10, 32, 32, 44, 50, 52, 54, 54, 54, 72, 79, 79, 82, 86, 86, 96, 96, 103, 106, 126, 131, 146, 156, 156, 171, 181, 182, 182, 199, 201, 205, 214, 214, 240, 240, 246, 246, 253, 268, 278, 306]}, "(ζ, ζ, ζ)": {"ζ = 0": [0, 0, 0, 32, 32, 32, 47, 47, 48, 56, 56, 64, 64, 65, 108, 108, 115, 117, 117, 118, 118, 118, 126, 132, 132, 141, 195, 195, 195, 208, 208, 219, 219, 224, 225, 225, 258, 259, 259, 261, 278, 314], "ζ = 1/4*": [14, 14, 32, 35, 35, 42, 49, 49, 54, 54, 54, 61, 70, 70, 106, 106, 106, 108, 112, 112, 120, 129, 129, 134, 134, 158, 181, 181, 197, 202, 202, 216, 224, 224, 230, 230, 252, 256, 256, 268, 280, 312], "ζ = 1/2": [18, 18, 31, 35, 35, 50, 50, 50, 51, 51, 63, 75, 81, 81, 88, 98, 100, 100, 117, 117, 118, 129, 129, 145, 145, 161, 161, 170, 199, 200, 200, 209, 222, 222, 236, 236, 251, 253, 253, 271, 282, 308]}}, "density_of_states": {"bin_width_cm-1": 20, "percent_of_modes": [3, 8, 13, 7, 7, 10, 6, 5, 5, 6, 6, 8, 7, 4, 0, 2], "percent_imaginary": 0.1}, "mean_frequency_cm-1": null, "zero_point_energy_meV_per_atom": null, "vibrational_entropy_J_per_K_mol_atoms": null, "isochoric_heat_capacity_J_per_K_mol_atoms": null}, "ground_state": {"method": "r²SCAN+rVV10", "program": "our DFT code", "energy_above_hull_meV_per_atom": 65, "magnetic_order": "none"}, "notes_on_the_results": {"notes": ["There are imaginary modes at 1 of the 3 wavevectors that were calculated. The lowest calculated mode is 10i cm⁻¹ at X. It has 64% of its kinetic energy on Bi and 36% on S, and moves the atoms mostly across the wavevector. S moves furthest. So the crystal would probably distort at 0 K, unless zero-point motion prevents it. Heat can make such a structure stable, which harmonic phonons can't show.", "The optical frequencies at Γ are without the shift of the longitudinal modes, which takes none above the highest.", "The sums over the modes don't count as values, since they need every mode to be real. With every imaginary mode taken as a real one of the same size, the sums over the zone give a mean frequency of 139 cm⁻¹, a zero-point energy of 25.8 meV per atom, and at 298 K an entropy of 41.4 and a heat capacity of 23.8 J/(K·mol of atoms). The lowest gap in the spectrum runs from 282 to 306 cm⁻¹."]}, "run_times": {"this_property": ["Our DFT code, r²SCAN+rVV10 single point (14 atoms, 4×4×4 k-mesh): 34 s on 4 vCPUs (Intel Xeon).", "Our DFT code, r²SCAN+rVV10 single point, 24 runs: from 14 s (14 atoms, 4×4×4 k-mesh) to 63 s (28 atoms, 32 k-points) on 16 vCPUs (Intel Xeon), summing to 14 min.", "Our DFT code, r²SCAN DFPT permittivity and Born charges with their ground state (14 atoms, 4×4×4 k-mesh, further k-points of its own for the field's response): 13 s on 16 vCPUs (AMD EPYC).", "phonopy, phonon spectrum and thermal properties from given force constants (14 atoms): 3 s on 4 vCPUs (AMD EPYC).", "phonopy, phonon density of states from given force constants (14 atoms): 2 s on 4 vCPUs (AMD EPYC).", "phonopy, phonon dispersion from given force constants (14 atoms): 2 s on 4 vCPUs (AMD EPYC).", "Together these used 3.9 vCPU-hours."]}}